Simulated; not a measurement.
{"material": "amorphous In₀.₇Ga₀.₃O₁.₅ on GaN", "family": "amorphous insulators on GaN and silicon carbide", "design": {"channel": "GaN", "host": "In", "guest": "Ga", "share": 0.3, "nitrogen": 0}, "what": "one cell of amorphous In₀.₇Ga₀.₃O₁.₅", "formula": "Ga15In35O75", "method": "Quenched from the melt with the learned potential PET-MAD, which also gave the vibrations, and relaxed with its cell in r²SCAN (our DFT code). The gap with vibrations is from one snapshot, so its difference from the gap at rest is noisy. A gap is at Γ. It passes over one filled level for every 20 anions, and up to as many empty ones that are spread over fewer than ten atoms. The optical permittivity is from r²SCAN in VASP.", "check_against_measurements": {"summary": "Barriers for holes were compared with 18 photoemission values from three groups, mostly of simple oxides on GaN. A change of insulator within one group's values was 0.63 eV off, against 1.03 eV for predicting no change, but among the metal oxides alone it was hardly better than predicting no change. Barriers for electrons failed the same check (1.6 eV off, no better than no change), and oxynitrides, the interface's own dipole and the other properties are unchecked.", "properties": {"barrier for holes": {"bar": "missed, with an error in a change of 0.63 eV, where 0.5 was allowed and predicting no change gives 1.03", "least_change_taken_as_resolved": "0.65 eV"}}, "failed": {"barrier for electrons": "an error in a change of 1.63 eV, against a bar of 0.50 and 1.60 for predicting no change"}}, "known_limit": "Against 12 measured cases on GaN and SiC, ten of this method's conduction edges were within about 0.8 eV, as often high as low. MgO's was about 3 eV too low, and that of an oxide of Al and Ti 1.5 eV too high. So a change in the barrier for electrons between insulators was no better than predicting none.", "caveats": ["By our own rule, a cell is partly crystallised if its cations' strongest Bragg peak is over half a perfect crystal's. Glassy ones have 0.15 to 0.4 of it, and some lie between.", "The hybrid's gaps of these glasses can miss those of real films by about 2 eV either way. Silica's is 9.9 eV against a measured 8.9 (Afanas'ev and Stesmans, 2000), and MgO's barriers on GaN are 2.3 eV for holes and 0.1 for electrons, against a measured 1.2 and 2.8 (Supardan and colleagues, 2019)."], "quench_ps": 14.7, "partly_crystallised": false, "density_g_cm3": 6.41, "optical_permittivity_zz": 4.258, "gap_ev": {"r2scan": 1.595, "hse06": 2.597, "dielectric_dependent_pbe0": 3.178, "dielectric_dependent_pbe0_with_vibrations": 2.994}, "cations": {"Ga": {"anions_around": 4.733, "median_bond_angstrom": 1.905}, "In": {"anions_around": 5.6, "median_bond_angstrom": 2.159}}, "largest_force_left_ev_angstrom": 0.025, "structure_from_learned_potential": {"lattice_angstrom": [[11.781, 0.0, 0.0], [0.0, 11.781, 0.0], [0.0, 0.0, 11.781]], "sites_fractional": [["O", 0.008, 0.6943, 0.5655], ["O", 0.2182, 0.2618, 0.6444], ["In", 0.7598, 0.2087, 0.4075], ["O", 0.4641, 0.4728, 0.371], ["In", 0.846, 0.2916, 0.6965], ["O", 0.2213, 0.3548, 0.4249], ["O", 0.9778, 0.9432, 0.9793], ["Ga", 0.061, 0.5881, 0.6707], ["Ga", 0.722, 0.9608, 0.2758], ["O", 0.1823, 0.5687, 0.4117], ["O", 0.3698, 0.6844, 0.345], ["O", 0.5918, 0.1685, 0.7348], ["In", 0.4806, 0.6378, 0.473], ["Ga", 0.1663, 0.1269, 0.5672], ["O", 0.9532, 0.4843, 0.2704], ["Ga", 0.5438, 0.9861, 0.0802], ["O", 0.8455, 0.9698, 0.1712], ["In", 0.0143, 0.5969, 0.1447], ["O", 0.8478, 0.6729, 0.1297], ["Ga", 0.8234, 0.5842, 0.7561], ["O", 0.1521, 0.7515, 0.7343], ["O", 0.5048, 0.7964, 0.5566], ["O", 0.2271, 0.0928, 0.4146], ["In", 0.0486, 0.7976, 0.8822], ["O", 0.2955, 0.623, 0.9244], ["O", 0.407, 0.9523, 0.3552], ["Ga", 0.5284, 0.8014, 0.7147], ["O", 0.9786, 0.8983, 0.4731], ["O", 0.2202, 0.8618, 0.4664], ["O", 0.7985, 0.4032, 0.0688], ["O", 0.4965, 0.6697, 0.792], ["Ga", 0.7858, 0.8632, 0.776], ["In", 0.4046, 0.1872, 0.0221], ["O", 0.5638, 0.2578, 0.9965], ["O", 0.4316, 0.3527, 0.603], ["O", 0.434, 0.521, 0.1453], ["Ga", 0.7528, 0.6642, 0.0041], ["In", 0.3134, 0.9872, 0.8409], ["O", 0.8069, 0.0266, 0.8453], ["O", 0.0784, 0.2569, 0.2659], ["In", 0.6566, 0.1427, 0.8924], ["O", 0.7027, 0.4855, 0.2861], ["In", 0.0014, 0.579, 0.4228], ["In", 0.263, 0.2281, 0.3076], ["O", 0.0298, 0.4425, 0.034], ["O", 0.2858, 0.3518, 0.1873], ["In", 0.7586, 0.6702, 0.2813], ["O", 0.3758, 0.8566, 0.7341], ["In", 0.1979, 0.726, 0.339], ["O", 0.8021, 0.4569, 0.6652], ["In", 0.1422, 0.307, 0.0964], ["O", 0.4291, 0.7627, 0.0721], ["In", 0.9132, 0.3137, 0.9665], ["In", 0.4208, 0.1832, 0.6712], ["O", 0.2873, 0.0467, 0.6432], ["O", 0.7667, 0.2916, 0.8631], ["O", 0.1914, 0.5218, 0.7356], ["O", 0.6034, 0.8915, 0.1921], ["O", 0.5093, 0.4597, 0.8736], ["O", 0.1455, 0.0731, 0.8676], ["O", 0.4733, 0.0943, 0.1722], ["In", 0.6556, 0.4114, 0.9621], ["In", 0.738, 0.4697, 0.4936], ["O", 0.2561, 0.8514, 0.2198], ["O", 0.2116, 0.3556, 0.9356], ["O", 0.5839, 0.6749, 0.3088], ["In", 0.8379, 0.7821, 0.5318], ["In", 0.6582, 0.0442, 0.6266], ["O", 0.2064, 0.8812, 0.9575], ["O", 0.6469, 0.0697, 0.3582], ["O", 0.0187, 0.7215, 0.2955], ["In", 0.0929, 0.854, 0.6026], ["In", 0.1428, 0.5195, 0.9113], ["O", 0.0275, 0.1789, 0.5091], ["Ga", 0.4909, 0.3409, 0.453], ["In", 0.4567, 0.8011, 0.2445], ["In", 0.9569, 0.8877, 0.2961], ["O", 0.8652, 0.3563, 0.4434], ["O", 0.0014, 0.1838, 0.0539], ["O", 0.0843, 0.999, 0.232], ["O", 0.6032, 0.5542, 0.5686], ["In", 0.2467, 0.4364, 0.578], ["O", 0.9487, 0.8661, 0.758], ["O", 0.4322, 0.2216, 0.372], ["Ga", 0.8181, 0.9489, 0.0079], ["In", 0.0396, 0.3317, 0.4272], ["O", 0.5007, 0.0658, 0.5512], ["In", 0.2527, 0.7428, 0.0626], ["In", 0.1262, 0.0231, 0.0485], ["O", 0.6325, 0.9074, 0.7514], ["O", 0.7855, 0.8341, 0.3513], ["O", 0.0501, 0.4647, 0.5635], ["In", 0.1801, 0.2394, 0.8133], ["O", 0.8116, 0.2481, 0.2407], ["O", 0.776, 0.7202, 0.6921], ["O", 0.8051, 0.1593, 0.5876], ["O", 0.8722, 0.0643, 0.373], ["O", 0.777, 0.8077, 0.9375], ["O", 0.2443, 0.1483, 0.0964], ["O", 0.1963, 0.614, 0.1792], ["O", 0.9856, 0.243, 0.8032], ["In", 0.4672, 0.6039, 0.9845], ["Ga", 0.5593, 0.5341, 0.2315], ["Ga", 0.2334, 0.964, 0.3285], ["O", 0.751, 0.5589, 0.8891], ["In", 0.5095, 0.4991, 0.7051], ["O", 0.8012, 0.9433, 0.5978], ["O", 0.6404, 0.3177, 0.4774], ["O", 0.3671, 0.5768, 0.6096], ["O", 0.082, 0.6752, 0.9977], ["O", 0.3509, 0.1723, 0.8383], ["O", 0.824, 0.6233, 0.4429], ["O", 0.0534, 0.0262, 0.6426], ["Ga", 0.9246, 0.0481, 0.5278], ["Ga", 0.4941, 0.085, 0.329], ["O", 0.6844, 0.0337, 0.0272], ["O", 0.4517, 0.015, 0.9583], ["Ga", 0.8231, 0.4016, 0.2237], ["In", 0.3038, 0.5025, 0.2767], ["In", 0.9504, 0.1384, 0.2247], ["In", 0.9788, 0.0468, 0.8088], ["In", 0.3828, 0.9293, 0.5415], ["In", 0.3124, 0.6791, 0.7523], ["O", 0.6282, 0.5899, 0.0704], ["O", 0.9759, 0.5869, 0.7999]]}, "structure_after_r2scan": {"lattice_angstrom": [[11.948, -0.141, -0.105], [-0.141, 11.832, -0.236], [-0.105, -0.236, 11.487]], "sites_fractional": [["O", 0.0029, 0.6971, 0.559], ["O", 0.2166, 0.264, 0.6486], ["In", 0.7562, 0.2102, 0.4007], ["O", 0.4586, 0.4682, 0.3792], ["In", 0.8492, 0.294, 0.6966], ["O", 0.2169, 0.3506, 0.4314], ["O", 0.9815, 0.937, 0.979], ["Ga", 0.0583, 0.5987, 0.6731], ["Ga", 0.7303, 0.9633, 0.2854], ["O", 0.1796, 0.565, 0.4084], ["O", 0.3687, 0.6839, 0.3494], ["O", 0.5926, 0.1627, 0.7303], ["In", 0.479, 0.6369, 0.4832], ["Ga", 0.1627, 0.1295, 0.5674], ["O", 0.9565, 0.4805, 0.26], ["Ga", 0.5448, 0.9812, 0.0867], ["O", 0.8448, 0.9669, 0.166], ["In", 0.0157, 0.5937, 0.1363], ["O", 0.8618, 0.6808, 0.1195], ["Ga", 0.8146, 0.5927, 0.7464], ["O", 0.1509, 0.7484, 0.7277], ["O", 0.5023, 0.8005, 0.5583], ["O", 0.225, 0.0925, 0.4173], ["In", 0.0331, 0.7857, 0.8765], ["O", 0.3097, 0.625, 0.928], ["O", 0.3991, 0.9456, 0.3542], ["Ga", 0.5287, 0.8085, 0.7208], ["O", 0.9759, 0.9025, 0.4642], ["O", 0.2149, 0.8621, 0.4698], ["O", 0.8017, 0.41, 0.0685], ["O", 0.4997, 0.6789, 0.7989], ["Ga", 0.7875, 0.8715, 0.7598], ["In", 0.4119, 0.183, 0.0354], ["O", 0.5687, 0.2536, 0.9963], ["O", 0.4353, 0.3512, 0.6153], ["O", 0.4436, 0.5222, 0.1465], ["Ga", 0.7601, 0.6728, 0.9937], ["In", 0.311, 0.99, 0.8441], ["O", 0.8139, 0.0287, 0.8483], ["O", 0.0764, 0.2538, 0.2642], ["In", 0.6557, 0.1319, 0.8909], ["O", 0.698, 0.4772, 0.2814], ["In", 0.9975, 0.5775, 0.4163], ["In", 0.2621, 0.2251, 0.3088], ["O", 0.0371, 0.438, 0.0265], ["O", 0.2886, 0.3499, 0.1908], ["In", 0.7471, 0.6657, 0.2568], ["O", 0.3763, 0.8585, 0.7359], ["In", 0.1982, 0.7215, 0.3401], ["O", 0.8072, 0.4569, 0.6582], ["In", 0.1422, 0.3016, 0.0981], ["O", 0.4294, 0.7724, 0.083], ["In", 0.9129, 0.3123, 0.9682], ["In", 0.4227, 0.1825, 0.6772], ["O", 0.285, 0.0482, 0.6488], ["O", 0.7668, 0.2861, 0.86], ["O", 0.1814, 0.5243, 0.7429], ["O", 0.6071, 0.8931, 0.2017], ["O", 0.5158, 0.4679, 0.8867], ["O", 0.1485, 0.0757, 0.8749], ["O", 0.4844, 0.094, 0.1837], ["In", 0.6605, 0.4035, 0.9572], ["In", 0.7356, 0.4744, 0.4876], ["O", 0.2317, 0.848, 0.2188], ["O", 0.2263, 0.354, 0.9465], ["O", 0.5836, 0.6674, 0.3256], ["In", 0.8383, 0.7812, 0.5183], ["In", 0.6547, 0.0439, 0.6075], ["O", 0.2096, 0.8806, 0.9535], ["O", 0.6446, 0.0622, 0.3791], ["O", 0.0237, 0.7157, 0.2917], ["In", 0.0853, 0.8584, 0.6024], ["In", 0.166, 0.5156, 0.9255], ["O", 0.0238, 0.1798, 0.5047], ["Ga", 0.4896, 0.3392, 0.4626], ["In", 0.4707, 0.7954, 0.2584], ["In", 0.9575, 0.875, 0.2799], ["O", 0.8611, 0.3618, 0.4197], ["O", 0.0003, 0.1817, 0.0473], ["O", 0.0772, 0.0001, 0.2328], ["O", 0.6017, 0.5512, 0.5748], ["In", 0.2402, 0.4377, 0.5861], ["O", 0.9519, 0.8711, 0.7473], ["O", 0.4278, 0.2189, 0.3783], ["Ga", 0.8197, 0.9488, 0.0016], ["In", 0.0371, 0.3323, 0.4267], ["O", 0.4911, 0.0644, 0.5432], ["In", 0.2549, 0.7478, 0.0621], ["In", 0.1315, 0.0139, 0.0534], ["O", 0.6345, 0.9176, 0.7478], ["O", 0.7879, 0.8276, 0.3402], ["O", 0.0449, 0.4698, 0.5623], ["In", 0.1853, 0.2376, 0.8191], ["O", 0.8068, 0.2377, 0.2258], ["O", 0.769, 0.7245, 0.6779], ["O", 0.8035, 0.1621, 0.5812], ["O", 0.8607, 0.0631, 0.3673], ["O", 0.7869, 0.8087, 0.9212], ["O", 0.2485, 0.1433, 0.1111], ["O", 0.2005, 0.6065, 0.1686], ["O", 0.9884, 0.2453, 0.803], ["In", 0.4815, 0.6173, 0.9958], ["Ga", 0.5522, 0.5195, 0.2542], ["Ga", 0.2279, 0.961, 0.3314], ["O", 0.7434, 0.559, 0.8807], ["In", 0.5101, 0.5042, 0.715], ["O", 0.7984, 0.9439, 0.593], ["O", 0.6395, 0.3205, 0.4715], ["O", 0.3652, 0.5742, 0.6184], ["O", 0.0907, 0.6739, 0.9924], ["O", 0.3543, 0.1741, 0.8471], ["O", 0.821, 0.6209, 0.4265], ["O", 0.0531, 0.0331, 0.642], ["Ga", 0.9218, 0.0501, 0.5228], ["Ga", 0.4912, 0.0795, 0.348], ["O", 0.6805, 0.0213, 0.0218], ["O", 0.4514, 0.0126, 0.9628], ["Ga", 0.8239, 0.3936, 0.2297], ["In", 0.3025, 0.5053, 0.274], ["In", 0.9474, 0.1322, 0.2187], ["In", 0.9834, 0.05, 0.8146], ["In", 0.3754, 0.9252, 0.5468], ["In", 0.3114, 0.6859, 0.7578], ["O", 0.6413, 0.6351, 0.0848], ["O", 0.9621, 0.6165, 0.7949]]}, "run_times": ["r²SCAN and HSE06 on the channel's crystal in our DFT code (4 atoms): 11 s on 16 vCPUs (Intel Xeon).", "melt, quench and vibrations of the glass with PET-MAD, 6 runs (125 atoms): 2,490 to 2,664 s each on 4 vCPUs (AMD EPYC).", "r²SCAN relaxation of the glass in our DFT code, 6 runs (125 atoms): 213 to 1,083 s each on 16 vCPUs (AMD EPYC, Intel Xeon).", "levels of the glass in our DFT code, once with HSE06 and twice with dielectric-dependent PBE0, 6 runs (125 atoms): 393 to 873 s each on 16 vCPUs (AMD EPYC, Intel Xeon).", "melt and quench of the insulator on the channel with PET-MAD, 10 runs (302 atoms): 682 to 2,170 s each on 16 vCPUs (AMD EPYC, Intel Xeon).", "r²SCAN relaxation of the stack in our DFT code, 10 runs (392 atoms): 520 to 2,095 s each on 16 vCPUs (AMD EPYC, Intel Xeon)."]}